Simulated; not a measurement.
{"material": "amorphous B₀.₉Si₀.₁O₁.₅₅ on 4H-SiC", "family": "amorphous insulators on GaN and silicon carbide", "design": {"channel": "4H-SiC", "host": "B", "guest": "Si", "share": 0.1, "nitrogen": 0}, "what": "one periodic stack of amorphous B₀.₉Si₀.₁O₁.₅₅ and 4H-SiC(0001), with two interfaces", "formula": "B42C120H24O85Si125", "method": "Quenched from the melt with the learned potential PET-MAD, and partly relaxed in r²SCAN with the channel's inner planes held. The barriers use this stack's line-up, HSE06 edges for the channel, and dielectric-dependent PBE0 edges for the vibrating glass. The channel is two mirrored halves, whose backs are capped with hydrogen and face each other across a gap.", "check_against_measurements": {"summary": "Barriers for holes were compared with 18 photoemission values from three groups, mostly of simple oxides on GaN. A change of insulator within one group's values was 0.63 eV off, against 1.03 eV for predicting no change, but among the metal oxides alone it was hardly better than predicting no change. Barriers for electrons failed the same check (1.6 eV off, no better than no change), and oxynitrides, the interface's own dipole and the other properties are unchecked.", "properties": {"barrier for holes": {"bar": "missed, with an error in a change of 0.63 eV, where 0.5 was allowed and predicting no change gives 1.03", "least_change_taken_as_resolved": "0.65 eV"}}, "failed": {"barrier for electrons": "an error in a change of 1.63 eV, against a bar of 0.50 and 1.60 for predicting no change"}}, "known_limit": "Against 12 measured cases on GaN and SiC, ten of this method's conduction edges were within about 0.8 eV, as often high as low. MgO's was about 3 eV too low, and that of an oxide of Al and Ti 1.5 eV too high. So a change in the barrier for electrons between insulators was no better than predicting none.", "caveats": ["By our own rule, a cell is partly crystallised if its cations' strongest Bragg peak is over half a perfect crystal's. Glassy ones have 0.15 to 0.4 of it, and some lie between.", "The hybrid's gaps of these glasses can miss those of real films by about 2 eV either way. Silica's is 9.9 eV against a measured 8.9 (Afanas'ev and Stesmans, 2000), and MgO's barriers on GaN are 2.3 eV for holes and 0.1 for electrons, against a measured 1.2 and 2.8 (Supardan and colleagues, 2019)."], "quench_ps": 13.8, "partly_crystallised": false, "strongest_bragg_peak_of_the_cations": 0.166, "barriers_ev": {"electrons": 3.619, "holes": 3.896}, "r2scan_gap_at_one_k_point_ev": 3.02, "largest_force_left_ev_angstrom": 0.126, "structure_from_learned_potential": {"lattice_angstrom": [[9.228, 5.328, 0.0], [-9.228, 5.328, 0.0], [0.0, 0.0, 47.856]], "sites_fractional": [["Si", 0.9918, 0.4966, 0.5719], ["Si", 0.172, 0.8323, 0.572], ["Si", 0.0034, 0.0002, 0.5725], ["Si", 0.1661, 0.3365, 0.5722], ["Si", 0.3264, 0.6573, 0.5705], ["Si", 0.3324, 0.1684, 0.573], ["Si", 0.5022, 0.5077, 0.5744], ["Si", 0.6705, 0.8411, 0.5724], ["Si", 0.4925, 0.9956, 0.5729], ["Si", 0.6706, 0.3364, 0.5732], ["Si", 0.8342, 0.6687, 0.5717], ["Si", 0.8309, 0.1619, 0.5723], ["C", 0.1621, 0.6623, 0.5587], ["C", 0.3326, 0.0023, 0.5589], ["C", 0.1668, 0.1694, 0.5599], ["C", 0.3346, 0.4971, 0.5584], ["C", 0.4968, 0.8304, 0.5601], ["C", 0.5021, 0.3376, 0.5616], ["C", 0.6677, 0.6716, 0.5602], ["C", 0.8371, 0.0009, 0.5586], ["C", 0.663, 0.1639, 0.5606], ["C", 0.8309, 0.5015, 0.5583], ["C", 0.0041, 0.8339, 0.5598], ["C", 0.9963, 0.3314, 0.5596], ["Si", 0.1653, 0.6657, 0.5196], ["Si", 0.3333, 0.0007, 0.5198], ["Si", 0.1666, 0.1672, 0.5202], ["Si", 0.334, 0.4992, 0.5196], ["Si", 0.4995, 0.8328, 0.5202], ["Si", 0.5005, 0.3345, 0.5209], ["Si", 0.6664, 0.6674, 0.5203], ["Si", 0.8343, 0.0002, 0.5197], ["Si", 0.6656, 0.1661, 0.5205], ["Si", 0.8328, 0.5003, 0.5196], ["Si", 0.0009, 0.8334, 0.5201], ["Si", 0.9992, 0.3328, 0.5201], ["C", 0.1667, 0.5, 0.507], ["C", 0.3333, 0.8333, 0.507], ["C", 0.1667, 1.0, 0.507], ["C", 0.3333, 0.3333, 0.507], ["C", 0.5, 0.6667, 0.507], ["C", 0.5, 0.1667, 0.507], ["C", 0.6667, 0.5, 0.507], ["C", 0.8333, 0.8333, 0.507], ["C", 0.6667, 1.0, 0.507], ["C", 0.8333, 0.3333, 0.507], ["C", 0.0, 0.6667, 0.507], ["C", 0.0, 0.1667, 0.507], ["Si", 0.1667, 0.5, 0.4674], ["Si", 0.3333, 0.8333, 0.4674], ["Si", 0.1667, 1.0, 0.4674], ["Si", 0.3333, 0.3333, 0.4674], ["Si", 0.5, 0.6667, 0.4674], ["Si", 0.5, 0.1667, 0.4674], ["Si", 0.6667, 0.5, 0.4674], ["Si", 0.8333, 0.8333, 0.4674], ["Si", 0.6667, 1.0, 0.4674], ["Si", 0.8333, 0.3333, 0.4674], ["Si", 0.0, 0.6667, 0.4674], ["Si", 0.0, 0.1667, 0.4674], ["C", 0.1667, 0.6667, 0.4542], ["C", 0.3333, 0.0, 0.4542], ["C", 0.1667, 0.1667, 0.4542], ["C", 0.3333, 0.5, 0.4542], ["C", 0.5, 0.8333, 0.4542], ["C", 0.5, 0.3333, 0.4542], ["C", 0.6667, 0.6667, 0.4542], ["C", 0.8333, 0.0, 0.4542], ["C", 0.6667, 0.1667, 0.4542], ["C", 0.8333, 0.5, 0.4542], ["C", 0.0, 0.8333, 0.4542], ["C", 0.0, 0.3333, 0.4542], ["Si", 0.1667, 0.6667, 0.4148], ["Si", 0.3333, 0.0, 0.4148], ["Si", 0.1667, 0.1667, 0.4148], ["Si", 0.3333, 0.5, 0.4148], ["Si", 0.5, 0.8333, 0.4148], ["Si", 0.5, 0.3333, 0.4148], ["Si", 0.6667, 0.6667, 0.4148], ["Si", 0.8333, 0.0, 0.4148], ["Si", 0.6667, 0.1667, 0.4148], ["Si", 0.8333, 0.5, 0.4148], ["Si", 0.0, 0.8333, 0.4148], ["Si", 0.0, 0.3333, 0.4148], ["C", 1.0, 0.5, 0.4018], ["C", 0.1667, 0.8333, 0.4018], ["C", 0.0, 0.0, 0.4018], ["C", 0.1667, 0.3333, 0.4018], ["C", 0.3333, 0.6667, 0.4018], ["C", 0.3333, 0.1667, 0.4018], ["C", 0.5, 0.5, 0.4018], ["C", 0.6667, 0.8333, 0.4018], ["C", 0.5, 1.0, 0.4018], ["C", 0.6667, 0.3333, 0.4018], ["C", 0.8333, 0.6667, 0.4018], ["C", 0.8333, 0.1667, 0.4018], ["Si", 1.0, 0.5, 0.3622], ["Si", 0.1667, 0.8333, 0.3622], ["Si", 0.0, 0.0, 0.3622], ["Si", 0.1667, 0.3333, 0.3622], ["Si", 0.3333, 0.6667, 0.3622], ["Si", 0.3333, 0.1667, 0.3622], ["Si", 0.5, 0.5, 0.3622], ["Si", 0.6667, 0.8333, 0.3622], ["Si", 0.5, 1.0, 0.3622], ["Si", 0.6667, 0.3333, 0.3622], ["Si", 0.8333, 0.6667, 0.3622], ["Si", 0.8333, 0.1667, 0.3622], ["C", 0.1667, 0.6667, 0.349], ["C", 0.3333, 0.0, 0.349], ["C", 0.1667, 0.1667, 0.349], ["C", 0.3333, 0.5, 0.349], ["C", 0.5, 0.8333, 0.349], ["C", 0.5, 0.3333, 0.349], ["C", 0.6667, 0.6667, 0.349], ["C", 0.8333, 0.0, 0.349], ["C", 0.6667, 0.1667, 0.349], ["C", 0.8333, 0.5, 0.349], ["C", 0.0, 0.8333, 0.349], ["C", 0.0, 0.3333, 0.349], ["H", 0.1667, 0.6667, 0.3266], ["H", 0.3333, 0.0, 0.3266], ["H", 0.1667, 0.1667, 0.3266], ["H", 0.3333, 0.5, 0.3266], ["H", 0.5, 0.8333, 0.3266], ["H", 0.5, 0.3333, 0.3266], ["H", 0.6667, 0.6667, 0.3266], ["H", 0.8333, 0.0, 0.3266], ["H", 0.6667, 0.1667, 0.3266], ["H", 0.8333, 0.5, 0.3266], ["H", 0.0, 0.8333, 0.3266], ["H", 0.0, 0.3333, 0.3266], ["Si", 0.0003, 0.5008, 0.001], ["Si", 0.1636, 0.8297, 0.0029], ["Si", 0.9992, 0.9982, 0.0002], ["Si", 0.1657, 0.3363, 0.0002], ["Si", 0.3289, 0.6742, 0.9997], ["Si", 0.3333, 0.1597, 0.9981], ["Si", 0.4991, 0.5085, 0.9985], ["Si", 0.6669, 0.8386, 0.9999], ["Si", 0.5035, 0.004, 0.0026], ["Si", 0.6655, 0.3376, 0.9972], ["Si", 0.8363, 0.6761, 0.9991], ["Si", 0.837, 0.1723, 0.0006], ["C", 0.1639, 0.6651, 0.0149], ["C", 0.3327, 0.9988, 0.0143], ["C", 0.1686, 0.1675, 0.0112], ["C", 0.3324, 0.5057, 0.0119], ["C", 0.4997, 0.8344, 0.0135], ["C", 0.4974, 0.3354, 0.0105], ["C", 0.6674, 0.6705, 0.0124], ["C", 0.8344, 0.0032, 0.013], ["C", 0.67, 0.1741, 0.013], ["C", 0.8319, 0.504, 0.0111], ["C", 0.0004, 0.8351, 0.0144], ["C", 0.0011, 0.3356, 0.0148], ["Si", 0.1663, 0.6658, 0.0535], ["Si", 0.3331, 0.0002, 0.0532], ["Si", 0.1673, 0.1667, 0.0519], ["Si", 0.3332, 0.5013, 0.0521], ["Si", 0.4999, 0.8329, 0.0528], ["Si", 0.4995, 0.3337, 0.0515], ["Si", 0.6668, 0.6672, 0.0522], ["Si", 0.8335, 0.0006, 0.0526], ["Si", 0.6678, 0.169, 0.0526], ["Si", 0.8325, 0.5005, 0.0518], ["Si", 0.9996, 0.8333, 0.0532], ["Si", 0.0003, 0.3337, 0.0533], ["C", 0.1667, 0.5, 0.0657], ["C", 0.3333, 0.8333, 0.0657], ["C", 0.1667, 1.0, 0.0657], ["C", 0.3333, 0.3333, 0.0657], ["C", 0.5, 0.6667, 0.0657], ["C", 0.5, 0.1667, 0.0657], ["C", 0.6667, 0.5, 0.0657], ["C", 0.8333, 0.8333, 0.0657], ["C", 0.6667, 1.0, 0.0657], ["C", 0.8333, 0.3333, 0.0657], ["C", 0.0, 0.6667, 0.0657], ["C", 0.0, 0.1667, 0.0657], ["Si", 0.1667, 0.5, 0.1052], ["Si", 0.3333, 0.8333, 0.1052], ["Si", 0.1667, 1.0, 0.1052], ["Si", 0.3333, 0.3333, 0.1052], ["Si", 0.5, 0.6667, 0.1052], ["Si", 0.5, 0.1667, 0.1052], ["Si", 0.6667, 0.5, 0.1052], ["Si", 0.8333, 0.8333, 0.1052], ["Si", 0.6667, 1.0, 0.1052], ["Si", 0.8333, 0.3333, 0.1052], ["Si", 0.0, 0.6667, 0.1052], ["Si", 0.0, 0.1667, 0.1052], ["C", 0.1667, 0.6667, 0.1184], ["C", 0.3333, 0.0, 0.1184], ["C", 0.1667, 0.1667, 0.1184], ["C", 0.3333, 0.5, 0.1184], ["C", 0.5, 0.8333, 0.1184], ["C", 0.5, 0.3333, 0.1184], ["C", 0.6667, 0.6667, 0.1184], ["C", 0.8333, 0.0, 0.1184], ["C", 0.6667, 0.1667, 0.1184], ["C", 0.8333, 0.5, 0.1184], ["C", 0.0, 0.8333, 0.1184], ["C", 0.0, 0.3333, 0.1184], ["Si", 0.1667, 0.6667, 0.1579], ["Si", 0.3333, 0.0, 0.1579], ["Si", 0.1667, 0.1667, 0.1579], ["Si", 0.3333, 0.5, 0.1579], ["Si", 0.5, 0.8333, 0.1579], ["Si", 0.5, 0.3333, 0.1579], ["Si", 0.6667, 0.6667, 0.1579], ["Si", 0.8333, 0.0, 0.1579], ["Si", 0.6667, 0.1667, 0.1579], ["Si", 0.8333, 0.5, 0.1579], ["Si", 0.0, 0.8333, 0.1579], ["Si", 0.0, 0.3333, 0.1579], ["C", 1.0, 0.5, 0.1709], ["C", 0.1667, 0.8333, 0.1709], ["C", 0.0, 0.0, 0.1709], ["C", 0.1667, 0.3333, 0.1709], ["C", 0.3333, 0.6667, 0.1709], ["C", 0.3333, 0.1667, 0.1709], ["C", 0.5, 0.5, 0.1709], ["C", 0.6667, 0.8333, 0.1709], ["C", 0.5, 1.0, 0.1709], ["C", 0.6667, 0.3333, 0.1709], ["C", 0.8333, 0.6667, 0.1709], ["C", 0.8333, 0.1667, 0.1709], ["Si", 1.0, 0.5, 0.2105], ["Si", 0.1667, 0.8333, 0.2105], ["Si", 0.0, 0.0, 0.2105], ["Si", 0.1667, 0.3333, 0.2105], ["Si", 0.3333, 0.6667, 0.2105], ["Si", 0.3333, 0.1667, 0.2105], ["Si", 0.5, 0.5, 0.2105], ["Si", 0.6667, 0.8333, 0.2105], ["Si", 0.5, 1.0, 0.2105], ["Si", 0.6667, 0.3333, 0.2105], ["Si", 0.8333, 0.6667, 0.2105], ["Si", 0.8333, 0.1667, 0.2105], ["C", 0.1667, 0.6667, 0.2236], ["C", 0.3333, 0.0, 0.2236], ["C", 0.1667, 0.1667, 0.2236], ["C", 0.3333, 0.5, 0.2236], ["C", 0.5, 0.8333, 0.2236], ["C", 0.5, 0.3333, 0.2236], ["C", 0.6667, 0.6667, 0.2236], ["C", 0.8333, 0.0, 0.2236], ["C", 0.6667, 0.1667, 0.2236], ["C", 0.8333, 0.5, 0.2236], ["C", 0.0, 0.8333, 0.2236], ["C", 0.0, 0.3333, 0.2236], ["H", 0.1667, 0.6667, 0.246], ["H", 0.3333, 0.0, 0.246], ["H", 0.1667, 0.1667, 0.246], ["H", 0.3333, 0.5, 0.246], ["H", 0.5, 0.8333, 0.246], ["H", 0.5, 0.3333, 0.246], ["H", 0.6667, 0.6667, 0.246], ["H", 0.8333, 0.0, 0.246], ["H", 0.6667, 0.1667, 0.246], ["H", 0.8333, 0.5, 0.246], ["H", 0.0, 0.8333, 0.246], ["H", 0.0, 0.3333, 0.246], ["O", 0.0095, 0.9973, 0.6064], ["O", 0.7795, 0.5947, 0.8031], ["O", 0.0879, 0.7859, 0.8088], ["B", 0.4693, 0.3156, 0.668], ["O", 0.9953, 0.3424, 0.9209], ["B", 0.5937, 0.31, 0.9367], ["O", 0.5524, 0.1274, 0.8358], ["O", 0.7449, 0.7242, 0.8611], ["Si", 0.3342, 0.6691, 0.6572], ["O", 0.5864, 0.9874, 0.8799], ["B", 0.041, 0.9446, 0.6303], ["O", 0.3392, 0.1255, 0.9642], ["O", 0.6492, 0.4171, 0.7264], ["O", 0.5466, 0.4956, 0.8552], ["O", 0.1484, 0.6285, 0.7826], ["O", 0.5791, 0.4069, 0.9209], ["O", 0.3026, 0.8038, 0.7281], ["B", 0.4802, 0.5721, 0.9385], ["O", 0.7994, 0.7646, 0.768], ["B", 0.0481, 0.2221, 0.6851], ["B", 0.3928, 0.1185, 0.7675], ["B", 0.8474, 0.6805, 0.7799], ["B", 0.4548, 0.3901, 0.9078], ["B", 0.6626, 0.8266, 0.816], ["O", 0.8309, 0.5334, 0.6928], ["O", 0.2943, 0.3717, 0.8434], ["O", 0.531, 0.1706, 0.926], ["Si", 0.9988, 0.9859, 0.9018], ["B", 0.555, 0.6195, 0.6326], ["B", 0.7535, 0.5436, 0.7148], ["O", 0.8169, 0.1363, 0.6063], ["Si", 0.4783, 0.9973, 0.8579], ["O", 0.1738, 0.0062, 0.6418], ["O", 0.5043, 0.5349, 0.6083], ["O", 0.4026, 0.1912, 0.6532], ["B", 0.4066, 0.3933, 0.8606], ["O", 0.9907, 0.9727, 0.9664], ["O", 0.1482, 0.3418, 0.9662], ["O", 0.7717, 0.0066, 0.6484], ["O", 0.358, 0.0114, 0.876], ["O", 0.1609, 0.8089, 0.9689], ["B", 0.7594, 0.0065, 0.6206], ["O", 0.1683, 0.361, 0.6062], ["O", 0.5415, 0.7092, 0.9281], ["O", 0.3301, 0.1702, 0.6066], ["O", 0.3973, 0.4664, 0.9195], ["O", 0.7012, 0.3526, 0.6071], ["B", 0.3769, 0.7515, 0.7136], ["B", 0.2721, 0.4815, 0.8346], ["O", 0.6895, 0.8737, 0.6064], ["O", 0.7784, 0.6773, 0.7214], ["B", 0.6462, 0.872, 0.7149], ["O", 0.2977, 0.985, 0.756], ["O", 0.1562, 0.3166, 0.7038], ["B", 0.7834, 0.0408, 0.6759], ["O", 0.6727, 0.8576, 0.9663], ["O", 0.3912, 0.6789, 0.7851], ["O", 0.1539, 0.6916, 0.8475], ["B", 0.5374, 0.2016, 0.814], ["O", 0.3896, 0.3656, 0.6824], ["O", 0.9637, 0.4799, 0.6058], ["B", 0.778, 0.7728, 0.7401], ["B", 0.1271, 0.7953, 0.8359], ["O", 0.8505, 0.7104, 0.9652], ["B", 0.919, 0.8436, 0.9518], ["O", 0.8609, 0.199, 0.9668], ["O", 0.3165, 0.7046, 0.9656], ["O", 0.0185, 0.1375, 0.9136], ["O", 0.2017, 0.8291, 0.6057], ["O", 0.0068, 0.4869, 0.9668], ["O", 0.5802, 0.6835, 0.8239], ["B", 0.6232, 0.6341, 0.8463], ["O", 0.3327, 0.8102, 0.6446], ["O", 0.6227, 0.8826, 0.7946], ["O", 0.1582, 0.0069, 0.8967], ["B", 0.8176, 0.7186, 0.6308], ["B", 0.2983, 0.125, 0.6338], ["B", 0.2498, 0.5968, 0.7925], ["B", 0.6972, 0.0343, 0.8982], ["O", 0.5087, 0.7733, 0.7228], ["O", 0.5101, 0.0124, 0.969], ["O", 0.3238, 0.8853, 0.9327], ["O", 0.21, 0.4784, 0.8093], ["O", 0.904, 0.1535, 0.6879], ["O", 0.3166, 0.673, 0.6902], ["B", 0.5639, 0.3662, 0.7494], ["B", 0.2162, 0.493, 0.6187], ["O", 0.9171, 0.9629, 0.8725], ["O", 0.426, 0.1323, 0.7953], ["O", 0.1367, 0.2139, 0.6642], ["O", 0.614, 0.3899, 0.6686], ["O", 0.3888, 0.3121, 0.8841], ["Si", 0.4176, 0.0474, 0.9466], ["B", 0.3313, 0.8663, 0.6193], ["O", 0.6875, 0.6561, 0.6436], ["O", 0.4669, 0.9156, 0.7665], ["O", 0.785, 0.9182, 0.8308], ["O", 0.6384, 0.346, 0.8131], ["B", 0.2443, 0.3063, 0.6833], ["O", 0.4058, 0.8433, 0.8414], ["B", 0.8341, 0.428, 0.6205], ["O", 0.4783, 0.6648, 0.6478], ["B", 0.0681, 0.6921, 0.7872], ["O", 0.8357, 0.6682, 0.6055], ["O", 0.845, 0.4555, 0.6482], ["O", 0.3098, 0.5953, 0.8527], ["B", 0.3527, 0.8966, 0.7503], ["O", 0.6886, 0.9631, 0.9226], ["O", 0.9328, 0.8288, 0.6437], ["B", 0.2166, 0.9733, 0.8748], ["B", 0.9462, 0.2097, 0.9082], ["Si", 0.0048, 0.3433, 0.9542], ["O", 0.9614, 0.6716, 0.7687], ["O", 0.4526, 0.2274, 0.7482], ["B", 0.6657, 0.4605, 0.7967], ["O", 0.6598, 0.3433, 0.9628], ["O", 0.295, 0.6224, 0.6038], ["O", 0.8241, 0.1579, 0.8923], ["O", 0.1336, 0.9045, 0.8516], ["B", 0.4916, 0.8228, 0.7818], ["B", 0.2641, 0.7906, 0.955], ["B", 0.7604, 0.4557, 0.6698], ["O", 0.5919, 0.4503, 0.7726], ["O", 0.4621, 0.9671, 0.6069], ["B", 0.8178, 0.8685, 0.8545], ["O", 0.7596, 0.882, 0.7299], ["B", 0.631, 0.8428, 0.9389], ["B", 0.2899, 0.7101, 0.8478], ["O", 0.6652, 0.9578, 0.6923], ["O", 0.2023, 0.5109, 0.6464], ["O", 0.9127, 0.851, 0.9235], ["O", 0.4973, 0.5341, 0.965]]}, "structure_after_r2scan": {"lattice_angstrom": [[9.228, 5.328, 0.0], [-9.228, 5.328, 0.0], [0.0, 0.0, 47.856]], "sites_fractional": [["Si", 0.9938, 0.4971, 0.5714], ["Si", 0.1722, 0.831, 0.572], ["Si", 0.0016, 0.9986, 0.5723], ["Si", 0.1656, 0.3357, 0.5721], ["Si", 0.3269, 0.6569, 0.5704], ["Si", 0.3317, 0.1663, 0.5737], ["Si", 0.5011, 0.5055, 0.574], ["Si", 0.6703, 0.8397, 0.5725], ["Si", 0.4928, 0.9948, 0.573], ["Si", 0.6723, 0.3358, 0.5733], ["Si", 0.8335, 0.6671, 0.5716], ["Si", 0.8305, 0.1608, 0.5722], ["C", 0.1631, 0.6623, 0.5584], ["C", 0.3327, 0.0019, 0.5591], ["C", 0.1666, 0.1681, 0.5603], ["C", 0.3343, 0.4964, 0.5582], ["C", 0.4973, 0.8299, 0.5601], ["C", 0.5017, 0.3355, 0.5621], ["C", 0.6672, 0.6702, 0.5601], ["C", 0.8364, 0.9999, 0.5584], ["C", 0.6631, 0.1634, 0.5607], ["C", 0.8316, 0.5011, 0.5582], ["C", 0.0036, 0.8327, 0.56], ["C", 0.9962, 0.3306, 0.5595], ["Si", 0.1654, 0.6657, 0.5195], ["Si", 0.3333, 0.0007, 0.52], ["Si", 0.1667, 0.1671, 0.5204], ["Si", 0.3339, 0.499, 0.5196], ["Si", 0.4996, 0.8326, 0.5202], ["Si", 0.5004, 0.3339, 0.5211], ["Si", 0.6663, 0.6673, 0.5203], ["Si", 0.8341, 1.0, 0.5197], ["Si", 0.6655, 0.1659, 0.5205], ["Si", 0.8329, 0.5002, 0.5196], ["Si", 0.001, 0.8332, 0.5202], ["Si", 0.9991, 0.3324, 0.52], ["C", 0.1667, 0.5, 0.507], ["C", 0.3333, 0.8333, 0.507], ["C", 0.1667, 1.0, 0.507], ["C", 0.3333, 0.3333, 0.507], ["C", 0.5, 0.6667, 0.507], ["C", 0.5, 0.1667, 0.507], ["C", 0.6667, 0.5, 0.507], ["C", 0.8333, 0.8333, 0.507], ["C", 0.6667, 1.0, 0.507], ["C", 0.8333, 0.3333, 0.507], ["C", 0.0, 0.6667, 0.507], ["C", 0.0, 0.1667, 0.507], ["Si", 0.1667, 0.5, 0.4674], ["Si", 0.3333, 0.8333, 0.4674], ["Si", 0.1667, 1.0, 0.4674], ["Si", 0.3333, 0.3333, 0.4674], ["Si", 0.5, 0.6667, 0.4674], ["Si", 0.5, 0.1667, 0.4674], ["Si", 0.6667, 0.5, 0.4674], ["Si", 0.8333, 0.8333, 0.4674], ["Si", 0.6667, 1.0, 0.4674], ["Si", 0.8333, 0.3333, 0.4674], ["Si", 0.0, 0.6667, 0.4674], ["Si", 0.0, 0.1667, 0.4674], ["C", 0.1667, 0.6667, 0.4542], ["C", 0.3333, 0.0, 0.4542], ["C", 0.1667, 0.1667, 0.4542], ["C", 0.3333, 0.5, 0.4542], ["C", 0.5, 0.8333, 0.4542], ["C", 0.5, 0.3333, 0.4542], ["C", 0.6667, 0.6667, 0.4542], ["C", 0.8333, 0.0, 0.4542], ["C", 0.6667, 0.1667, 0.4542], ["C", 0.8333, 0.5, 0.4542], ["C", 0.0, 0.8333, 0.4542], ["C", 0.0, 0.3333, 0.4542], ["Si", 0.1667, 0.6667, 0.4148], ["Si", 0.3333, 0.0, 0.4148], ["Si", 0.1667, 0.1667, 0.4148], ["Si", 0.3333, 0.5, 0.4148], ["Si", 0.5, 0.8333, 0.4148], ["Si", 0.5, 0.3333, 0.4148], ["Si", 0.6667, 0.6667, 0.4148], ["Si", 0.8333, 0.0, 0.4148], ["Si", 0.6667, 0.1667, 0.4148], ["Si", 0.8333, 0.5, 0.4148], ["Si", 0.0, 0.8333, 0.4148], ["Si", 0.0, 0.3333, 0.4148], ["C", 1.0, 0.5, 0.4018], ["C", 0.1667, 0.8333, 0.4018], ["C", 0.0, 0.0, 0.4018], ["C", 0.1667, 0.3333, 0.4018], ["C", 0.3333, 0.6667, 0.4018], ["C", 0.3333, 0.1667, 0.4018], ["C", 0.5, 0.5, 0.4018], ["C", 0.6667, 0.8333, 0.4018], ["C", 0.5, 1.0, 0.4018], ["C", 0.6667, 0.3333, 0.4018], ["C", 0.8333, 0.6667, 0.4018], ["C", 0.8333, 0.1667, 0.4018], ["Si", 1.0, 0.5, 0.3622], ["Si", 0.1667, 0.8333, 0.3622], ["Si", 0.0, 0.0, 0.3622], ["Si", 0.1667, 0.3333, 0.3622], ["Si", 0.3333, 0.6667, 0.3622], ["Si", 0.3333, 0.1667, 0.3622], ["Si", 0.5, 0.5, 0.3622], ["Si", 0.6667, 0.8333, 0.3622], ["Si", 0.5, 1.0, 0.3622], ["Si", 0.6667, 0.3333, 0.3622], ["Si", 0.8333, 0.6667, 0.3622], ["Si", 0.8333, 0.1667, 0.3622], ["C", 0.1667, 0.6667, 0.349], ["C", 0.3333, 0.0, 0.349], ["C", 0.1667, 0.1667, 0.349], ["C", 0.3333, 0.5, 0.349], ["C", 0.5, 0.8333, 0.349], ["C", 0.5, 0.3333, 0.349], ["C", 0.6667, 0.6667, 0.349], ["C", 0.8333, 0.0, 0.349], ["C", 0.6667, 0.1667, 0.349], ["C", 0.8333, 0.5, 0.349], ["C", 0.0, 0.8333, 0.349], ["C", 0.0, 0.3333, 0.349], ["H", 0.1667, 0.6667, 0.3266], ["H", 0.3333, 0.0, 0.3266], ["H", 0.1667, 0.1667, 0.3266], ["H", 0.3333, 0.5, 0.3266], ["H", 0.5, 0.8333, 0.3266], ["H", 0.5, 0.3333, 0.3266], ["H", 0.6667, 0.6667, 0.3266], ["H", 0.8333, 0.0, 0.3266], ["H", 0.6667, 0.1667, 0.3266], ["H", 0.8333, 0.5, 0.3266], ["H", 0.0, 0.8333, 0.3266], ["H", 0.0, 0.3333, 0.3266], ["Si", 0.0005, 0.4983, 0.0006], ["Si", 0.1639, 0.8282, 0.0028], ["Si", 0.9991, 0.9965, 0.0003], ["Si", 0.1661, 0.3343, 0.0002], ["Si", 0.3295, 0.6724, 0.9999], ["Si", 0.334, 0.1583, 0.9982], ["Si", 0.4992, 0.505, 0.9987], ["Si", 0.666, 0.8347, 0.0007], ["Si", 0.5041, 0.0023, 0.0028], ["Si", 0.6669, 0.3353, 0.9979], ["Si", 0.8367, 0.674, 0.9992], ["Si", 0.8366, 0.1695, 0.0009], ["C", 0.1637, 0.6631, 0.0147], ["C", 0.3331, 0.9972, 0.0143], ["C", 0.169, 0.1659, 0.0111], ["C", 0.3329, 0.5038, 0.0119], ["C", 0.4997, 0.8329, 0.0138], ["C", 0.4982, 0.3336, 0.0107], ["C", 0.6672, 0.6673, 0.0127], ["C", 0.8341, 0.0008, 0.0131], ["C", 0.6703, 0.1718, 0.0133], ["C", 0.8332, 0.5026, 0.0112], ["C", 0.001, 0.8338, 0.0144], ["C", 0.0014, 0.3337, 0.0148], ["Si", 0.1661, 0.6653, 0.0533], ["Si", 0.333, 0.9998, 0.0531], ["Si", 0.1673, 0.1663, 0.0519], ["Si", 0.3331, 0.5011, 0.0521], ["Si", 0.4996, 0.8326, 0.0529], ["Si", 0.4995, 0.3332, 0.0515], ["Si", 0.6668, 0.6665, 0.0523], ["Si", 0.8336, 0.0002, 0.0526], ["Si", 0.6679, 0.1684, 0.0526], ["Si", 0.833, 0.5004, 0.0518], ["Si", 0.9998, 0.8331, 0.0531], ["Si", 0.0003, 0.3335, 0.0532], ["C", 0.1667, 0.5, 0.0657], ["C", 0.3333, 0.8333, 0.0657], ["C", 0.1667, 1.0, 0.0657], ["C", 0.3333, 0.3333, 0.0657], ["C", 0.5, 0.6667, 0.0657], ["C", 0.5, 0.1667, 0.0657], ["C", 0.6667, 0.5, 0.0657], ["C", 0.8333, 0.8333, 0.0657], ["C", 0.6667, 1.0, 0.0657], ["C", 0.8333, 0.3333, 0.0657], ["C", 0.0, 0.6667, 0.0657], ["C", 0.0, 0.1667, 0.0657], ["Si", 0.1667, 0.5, 0.1052], ["Si", 0.3333, 0.8333, 0.1052], ["Si", 0.1667, 1.0, 0.1052], ["Si", 0.3333, 0.3333, 0.1052], ["Si", 0.5, 0.6667, 0.1052], ["Si", 0.5, 0.1667, 0.1052], ["Si", 0.6667, 0.5, 0.1052], ["Si", 0.8333, 0.8333, 0.1052], ["Si", 0.6667, 1.0, 0.1052], ["Si", 0.8333, 0.3333, 0.1052], ["Si", 0.0, 0.6667, 0.1052], ["Si", 0.0, 0.1667, 0.1052], ["C", 0.1667, 0.6667, 0.1184], ["C", 0.3333, 0.0, 0.1184], ["C", 0.1667, 0.1667, 0.1184], ["C", 0.3333, 0.5, 0.1184], ["C", 0.5, 0.8333, 0.1184], ["C", 0.5, 0.3333, 0.1184], ["C", 0.6667, 0.6667, 0.1184], ["C", 0.8333, 0.0, 0.1184], ["C", 0.6667, 0.1667, 0.1184], ["C", 0.8333, 0.5, 0.1184], ["C", 0.0, 0.8333, 0.1184], ["C", 0.0, 0.3333, 0.1184], ["Si", 0.1667, 0.6667, 0.1579], ["Si", 0.3333, 0.0, 0.1579], ["Si", 0.1667, 0.1667, 0.1579], ["Si", 0.3333, 0.5, 0.1579], ["Si", 0.5, 0.8333, 0.1579], ["Si", 0.5, 0.3333, 0.1579], ["Si", 0.6667, 0.6667, 0.1579], ["Si", 0.8333, 0.0, 0.1579], ["Si", 0.6667, 0.1667, 0.1579], ["Si", 0.8333, 0.5, 0.1579], ["Si", 0.0, 0.8333, 0.1579], ["Si", 0.0, 0.3333, 0.1579], ["C", 1.0, 0.5, 0.1709], ["C", 0.1667, 0.8333, 0.1709], ["C", 0.0, 0.0, 0.1709], ["C", 0.1667, 0.3333, 0.1709], ["C", 0.3333, 0.6667, 0.1709], ["C", 0.3333, 0.1667, 0.1709], ["C", 0.5, 0.5, 0.1709], ["C", 0.6667, 0.8333, 0.1709], ["C", 0.5, 1.0, 0.1709], ["C", 0.6667, 0.3333, 0.1709], ["C", 0.8333, 0.6667, 0.1709], ["C", 0.8333, 0.1667, 0.1709], ["Si", 1.0, 0.5, 0.2105], ["Si", 0.1667, 0.8333, 0.2105], ["Si", 0.0, 0.0, 0.2105], ["Si", 0.1667, 0.3333, 0.2105], ["Si", 0.3333, 0.6667, 0.2105], ["Si", 0.3333, 0.1667, 0.2105], ["Si", 0.5, 0.5, 0.2105], ["Si", 0.6667, 0.8333, 0.2105], ["Si", 0.5, 1.0, 0.2105], ["Si", 0.6667, 0.3333, 0.2105], ["Si", 0.8333, 0.6667, 0.2105], ["Si", 0.8333, 0.1667, 0.2105], ["C", 0.1667, 0.6667, 0.2236], ["C", 0.3333, 0.0, 0.2236], ["C", 0.1667, 0.1667, 0.2236], ["C", 0.3333, 0.5, 0.2236], ["C", 0.5, 0.8333, 0.2236], ["C", 0.5, 0.3333, 0.2236], ["C", 0.6667, 0.6667, 0.2236], ["C", 0.8333, 0.0, 0.2236], ["C", 0.6667, 0.1667, 0.2236], ["C", 0.8333, 0.5, 0.2236], ["C", 0.0, 0.8333, 0.2236], ["C", 0.0, 0.3333, 0.2236], ["H", 0.1667, 0.6667, 0.246], ["H", 0.3333, 0.0, 0.246], ["H", 0.1667, 0.1667, 0.246], ["H", 0.3333, 0.5, 0.246], ["H", 0.5, 0.8333, 0.246], ["H", 0.5, 0.3333, 0.246], ["H", 0.6667, 0.6667, 0.246], ["H", 0.8333, 0.0, 0.246], ["H", 0.6667, 0.1667, 0.246], ["H", 0.8333, 0.5, 0.246], ["H", 0.0, 0.8333, 0.246], ["H", 0.0, 0.3333, 0.246], ["O", 0.9989, 0.9918, 0.6063], ["O", 0.779, 0.547, 0.7974], ["O", 0.0841, 0.7218, 0.8181], ["B", 0.4707, 0.2952, 0.6646], ["O", 0.9945, 0.3275, 0.9207], ["B", 0.6053, 0.3084, 0.9373], ["O", 0.5742, 0.0947, 0.8382], ["O", 0.8036, 0.7158, 0.858], ["Si", 0.3394, 0.6703, 0.6567], ["O", 0.5931, 0.9507, 0.8819], ["B", 0.0274, 0.9347, 0.6297], ["O", 0.3414, 0.1243, 0.9643], ["O", 0.6045, 0.3372, 0.7201], ["O", 0.5972, 0.491, 0.8575], ["O", 0.2058, 0.6337, 0.7883], ["O", 0.6015, 0.4112, 0.9214], ["O", 0.3122, 0.7696, 0.7319], ["B", 0.4842, 0.5596, 0.9382], ["O", 0.8516, 0.7411, 0.7642], ["B", 0.069, 0.2155, 0.6837], ["B", 0.392, 0.0669, 0.7734], ["B", 0.8756, 0.6426, 0.7779], ["B", 0.4765, 0.3866, 0.9074], ["B", 0.7041, 0.8092, 0.8143], ["O", 0.7887, 0.5202, 0.6917], ["O", 0.3575, 0.3544, 0.8382], ["O", 0.5354, 0.1691, 0.9264], ["Si", 0.0221, 0.9824, 0.9017], ["B", 0.5508, 0.6098, 0.6324], ["B", 0.6966, 0.4809, 0.7141], ["O", 0.8168, 0.1336, 0.6061], ["Si", 0.4882, 0.9611, 0.8593], ["O", 0.1594, 0.9882, 0.6407], ["O", 0.4988, 0.5291, 0.608], ["O", 0.3822, 0.1591, 0.6553], ["B", 0.4563, 0.3832, 0.8592], ["O", 0.9908, 0.9705, 0.9665], ["O", 0.1479, 0.3377, 0.9662], ["O", 0.7925, 0.0118, 0.6479], ["O", 0.369, 0.9841, 0.8756], ["O", 0.1616, 0.8075, 0.9688], ["B", 0.7665, 0.0048, 0.6203], ["O", 0.1681, 0.3613, 0.6061], ["O", 0.5464, 0.6976, 0.9279], ["O", 0.3259, 0.1638, 0.6077], ["O", 0.4085, 0.4535, 0.9186], ["O", 0.7099, 0.3545, 0.607], ["B", 0.3906, 0.7333, 0.7145], ["B", 0.3184, 0.4548, 0.832], ["O", 0.6914, 0.8708, 0.6067], ["O", 0.6935, 0.5814, 0.7307], ["B", 0.6628, 0.8388, 0.7135], ["O", 0.2942, 0.9293, 0.7641], ["O", 0.1797, 0.3177, 0.7011], ["B", 0.8056, 0.0243, 0.6759], ["O", 0.6665, 0.842, 0.9672], ["O", 0.4326, 0.65, 0.783], ["O", 0.1755, 0.6384, 0.8545], ["B", 0.5487, 0.1648, 0.8172], ["O", 0.4099, 0.3715, 0.6767], ["O", 0.9714, 0.4859, 0.6055], ["B", 0.773, 0.7199, 0.7404], ["B", 0.1294, 0.7306, 0.8449], ["O", 0.853, 0.7085, 0.9653], ["B", 0.9265, 0.8413, 0.9519], ["O", 0.8604, 0.1934, 0.967], ["O", 0.3175, 0.703, 0.9657], ["O", 0.0364, 0.1335, 0.9126], ["O", 0.2032, 0.8263, 0.6056], ["O", 0.0057, 0.4807, 0.9664], ["O", 0.6234, 0.6688, 0.8238], ["B", 0.6742, 0.623, 0.8456], ["O", 0.3341, 0.8098, 0.6448], ["O", 0.6607, 0.8586, 0.7922], ["O", 0.1826, 0.0029, 0.8977], ["B", 0.8084, 0.7062, 0.6308], ["B", 0.2867, 0.1069, 0.6341], ["B", 0.2936, 0.5773, 0.7926], ["B", 0.7096, 0.0124, 0.8989], ["O", 0.5237, 0.7543, 0.7224], ["O", 0.5111, 0.0104, 0.9692], ["O", 0.3262, 0.8843, 0.9329], ["O", 0.2503, 0.4526, 0.8075], ["O", 0.9274, 0.1316, 0.689], ["O", 0.3289, 0.6715, 0.6899], ["B", 0.579, 0.2864, 0.7469], ["B", 0.2177, 0.4933, 0.6185], ["O", 0.9481, 0.9594, 0.8714], ["O", 0.4279, 0.0903, 0.8009], ["O", 0.1536, 0.2185, 0.6609], ["O", 0.6124, 0.3469, 0.6612], ["O", 0.4194, 0.3065, 0.8836], ["Si", 0.4197, 0.0465, 0.9468], ["B", 0.3326, 0.8646, 0.6192], ["O", 0.6786, 0.6328, 0.6439], ["O", 0.4875, 0.8875, 0.7685], ["O", 0.8273, 0.9056, 0.8283], ["O", 0.6445, 0.3098, 0.8148], ["B", 0.2641, 0.3128, 0.6793], ["O", 0.4178, 0.807, 0.8428], ["B", 0.8425, 0.4379, 0.62], ["O", 0.4834, 0.668, 0.6468], ["B", 0.097, 0.6612, 0.7937], ["O", 0.8318, 0.6619, 0.6054], ["O", 0.8557, 0.4781, 0.6474], ["O", 0.3475, 0.5608, 0.8515], ["B", 0.3604, 0.8554, 0.755], ["O", 0.7089, 0.9513, 0.924], ["O", 0.9173, 0.8221, 0.6436], ["B", 0.2258, 0.9374, 0.8786], ["B", 0.955, 0.1971, 0.9079], ["Si", 0.0035, 0.3363, 0.9541], ["O", 0.0007, 0.6399, 0.7731], ["O", 0.4488, 0.1687, 0.7527], ["B", 0.7009, 0.4013, 0.7928], ["O", 0.6663, 0.3378, 0.9636], ["O", 0.2954, 0.6227, 0.6037], ["O", 0.832, 0.1372, 0.8918], ["O", 0.1243, 0.83, 0.8619], ["B", 0.5256, 0.7965, 0.7807], ["B", 0.2653, 0.7889, 0.9551], ["B", 0.7505, 0.4488, 0.6669], ["O", 0.6889, 0.3543, 0.7657], ["O", 0.4632, 0.9657, 0.607], ["B", 0.8631, 0.8603, 0.8524], ["O", 0.7718, 0.8327, 0.7273], ["B", 0.6362, 0.8291, 0.9395], ["B", 0.3136, 0.6683, 0.8501], ["O", 0.6898, 0.9312, 0.6917], ["O", 0.207, 0.5115, 0.6463], ["O", 0.9319, 0.8486, 0.9234], ["O", 0.495, 0.5224, 0.965]]}, "definitions": "The barrier for holes is the channel's valence edge less the insulator's, and that for electrons is the insulator's conduction edge less the channel's. By our own rule, the glass's valence edge passes over one filled level for every 20 anions, which in oxides usually puts it 0.2 to 0.7 eV under the highest, and with nitrogen can put it further. Its conduction edge passes over up to as many empty levels that are spread over fewer than ten atoms.", "run_times": ["r²SCAN and HSE06 on the channel's crystal (8 atoms): 8 s on 16 vCPUs (Intel Xeon).", "melt, quench and vibrations of the glass with PET-MAD, 6 runs (130 atoms): 2,673 to 3,858 s each on 4 vCPUs (AMD EPYC).", "r²SCAN relaxation of the glass in the DFT code, 6 runs (130 atoms): 301 to 851 s each on 16 vCPUs (AMD EPYC).", "levels of the glass in the DFT code, once with HSE06 and twice with dielectric-dependent PBE0, 6 runs (130 atoms): 257 to 444 s each on 16 vCPUs (AMD EPYC).", "melt and quench of the insulator on the channel with PET-MAD, 10 runs (300 atoms): 633 to 1,899 s each on 16 vCPUs (AMD EPYC, Intel Xeon).", "r²SCAN relaxation of the stack in the DFT code, 10 runs (396 atoms): 309 to 630 s each on 16 vCPUs (Intel Xeon)."]}